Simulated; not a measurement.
{"formula": "La3Ir2Ga4", "space_group": "C2/m", "property": "optical response and colour of a metal", "method": {"name": "r²SCAN", "program": "dft", "known_error": "In our tests on 21 metals, its reflectance near 633 nm missed the measured one by 4 percentage points in the median, but by 19 to 28 in copper, TiN and AuAl₂, and in an earlier test by 38 in VN."}, "notes": ["The spectrum is that of independent particles, without local fields or spin–orbit coupling. The free electrons' damping isn't calculated, but taken as 0.1 eV. The transitions between bands are smeared by 0.1 eV, and their lifetimes, which would smooth peaks and dips, are left out.", "A reflectance is a flat surface's at normal incidence, and the colour is that of its mirror reflection in daylight. They and ε are means over polarisations. The film is free-standing and has that mean ε, and the sunlight is AM1.5G. The sphere is far smaller than the wavelength, and a value for a range is a mean over photon energy.", "r²SCAN misplaces the f levels of La, so the transitions from or to them are unreliable.", "The lowest plasmon is taken as the first energy at which ε₁ rises through zero with an ε₂ under 2, or under 5 if that zero is sharp. The strongest peak of energy loss can lie far higher. Over 8 eV ε₁ often grazes zero, so the plasmon can be many eV wide, and another zero could have counted. Its energy hasn't been tested against measurement."], "values": {"unscreened_plasma_energy_of_free_electrons_eV": 2.65, "least_unscreened_plasma_energy_over_polarisations_eV": 2.25, "polarisation_of_plasmon_and_onset": "in the direction in which the crystal conducts best", "lowest_plasmon_eV": 13.16, "interband_onset_eV": null, "reflectance_percent": {"450 nm": 49, "550 nm": 49, "633 nm": 53, "650 nm": 54}, "permittivity_at_633_nm": {"ε1": -0.48, "ε2": 18}, "interband_ε2": {"0.5 eV": 57, "0.75 eV": 44, "1 eV": 37, "1.25 eV": 26, "1.5 eV": 24, "2 eV": 17, "3 eV": 13, "5 eV": 8.3}, "plasmonic_quality_−ε1/ε2_at_633_nm": 0.03, "colour_CIELAB": {"L*": 76, "a*": 2, "b*": 2, "C*": 3}, "sunlight_absorbed_by_an_opaque_piece_percent": 45, "daylight_through_a_10_nm_film_percent": 27, "width_of_hyperbolic_range_eV": 0.0, "absorption_of_a_small_sphere_in_water_um2_per_um3": {"400 to 700 nm": 16, "700 to 1350 nm": 5.3}, "mean_interband_ε2_from_800_to_2500_nm": 36}, "structure": {"cell": {"a": 10.766, "b": 4.572, "c": 8.424, "beta": 103.03}, "sites": [["La", "2a", 0, 0, 0], ["La", "4i", 0.3877, 0, 0.2997], ["Ir", "4i", 0.3118, 0, 0.6316], ["Ga", "4i", 0.1075, 0, 0.4113], ["Ga", "4i", 0.2819, 0, 0.9159]], "relaxed_in": "r²SCAN", "starting_structure": "a calculated one from the Alexandria database"}, "ground_state": {"method": "r²SCAN", "program": "dft", "energy_above_hull_meV_per_atom": 75, "magnetic_order": "none"}, "notes_on_the_results": {"notes": ["The free electrons' plasma energy is 2.65 eV (3.0 at 34° from a, 2.6 at 47° from c and 2.2 along b). The plasmon is given for light polarised in the direction in which the crystal conducts best. That polarisation's ε₁ first rises through zero at 3.88 eV, but with an ε₂ of 8.1 that is too damped to count as a plasmon. The lowest zero that is sharp, or has little loss, is the plasmon at 13.16 eV.", "For light polarised in the direction in which the crystal conducts best, the ε₂ of the transitions between bands is already over 1 at 0.3 eV, the lowest energy that is looked at, so no onset is given. A clear window, in which it stays under 1 just above the plasmon, is looked for only where the plasmon lies under 5 eV.", "At 633 nm, by axis, ε is −7.1 + 16i at 38° from a, 2.7 + 17i at 51° from c and 2.9 + 20i along b. Depending on the polarisation, the reflectance runs from 49 to 59%, a contrast of 10 points.", "The absorption of a small sphere of it in water has no strong, clear peak between 0.5 and 5 eV, but rises to 61 μm² per μm³ by 5 eV. The sphere's plasmon needs ε₁ near −3.5 and a small ε₂.", "From 0.3 eV, the lowest energy that is looked at, to 3.47 eV, ε₁ is negative for one polarisation and positive for another, and that is the widest of several such stretches. But to count as hyperbolic it has to be larger in size than ε₂ in both, and no such range is 0.05 eV wide. Within that stretch it comes nearest at 0.68 eV, where ε is −18 + 55i at 4° from a and 17 + 50i along b."]}, "run_times": {"this_property": ["r²SCAN single point with independent-particle optics (9 atoms, 300 k-points, 165 bands, k·p interpolation between the k-points): 3.3 min on 4 vCPUs (Intel Xeon)."]}}